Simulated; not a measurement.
{"formula": "Ba3V2O8", "space_group": "R-3m", "property": "relaxed structure and ground state", "method": {"name": "SCAN", "program": "VASP 6.6.1", "in_general": "The crystal is relaxed with density functional theory in VASP, a plane-wave PAW code, using SCAN, a meta-GGA functional, with spin. DFT starts from a learned potential's guess (PET-MAD or PET-OMat) where that lies near the starting structure, and from the starting structure too where the guess goes far. A few collinear magnetic orders are tried wherever a moment survives, and the relaxation keeps the starting symmetry unless such an order lowers it. All this is at 0 K, for perfectly ordered crystals, without zero-point energy, spin–orbit coupling, a Hubbard U or long-range dispersion forces. VASP gives the energies, forces and stresses, and our own optimiser moves the atoms and the cell, with the stress corrected for the finite cutoff."}, "structure": {"cell": {"a": 5.777, "c": 21.311}, "sites": [["Ba", "3a", 0, 0, 0], ["Ba", "6c", 0, 0, 0.2052], ["V", "6c", 0, 0, 0.4072], ["O", "6c", 0, 0, 0.3277], ["O", "18h", 0.1612, 0.8388, 0.5657]], "relaxed_in": "SCAN", "starting_structure": "a measured one from the Crystallography Open Database", "before_relaxation": {"space_group": "R-3m", "cell": {"a": 5.773, "c": 21.339}, "sites": [["Ba", "3a", 0, 0, 0], ["Ba", "6c", 0, 0, 0.2051], ["V", "6c", 0, 0, 0.4073], ["O", "6c", 0, 0, 0.3282], ["O", "18h", 0.1616, 0.8384, 0.5655]]}}, "values": {"volume_Å3_per_atom": 15.79, "density_g_per_cm3": 5.19, "formation_energy_eV_per_atom": -3.181, "band_gap_eV": 4.21, "least_direct_gap_eV": 4.37, "magnetic_order": "none"}, "measured": ["Measured at an unlisted temperature: a = 5.773 Å and c = 21.339 Å (Solid State Sciences 10, 370, 2008; COD 9017819). The relaxed volume is the same. In the measured cell, the relaxed fractional coordinates put every atom within 0.02 Å of its measured place."], "notes_on_the_results": {"notes": ["Relaxed Ba₃V₂O₈: space group R-3m, 13 atoms in the primitive cell, 15.79 Å³ per atom, 5.19 g/cm³", "Neighbours: Ba1 has 12 O (6 at 2.76 and 6 at 3.34 Å). Ba2 has 10 O (1 at 2.61, 3 at 2.81 and 6 at 2.95 Å). V has 4 O (1 at 1.70 and 3 at 1.71 Å) [VO₄ tetrahedron]. O1 has 1 V at 1.70 Å and 4 Ba (1 at 2.61 and 3 at 3.34 Å). O2 has 1 V at 1.71 Å and 4 Ba (1 at 2.76, 1 at 2.81 and 2 at 2.95 Å). The shortest Ba–V distance is 3.53 Å, Ba–Ba 3.72 Å and V–V 3.95 Å.", "Formation energy: −3.181 eV per atom, from bcc Ba (space group Im-3m), bcc V (space group Im-3m, ferromagnetic in SCAN, unlike the real metal) and O₂ molecules.", "Magnetism: no moments survive from a start with parallel spins.", "Band gap (SCAN): 4.21 eV, indirect, from the zone-boundary point k = (0, 0, 1.5) to the zone-boundary point k = (0.5, 0, 0.5). The least direct gap is 4.37 eV, at the zone-boundary point k = (0.5, 0, 0.5). Here k is in the reciprocal axes of the conventional cell."]}, "run_times": {"this_calculation": ["VASP, SCAN single point, 2 runs (13 atoms): 6.0 min (108 k-points) and 6.4 min (25 k-points, spin-polarised, light settings) on 4 vCPUs (AMD EPYC).", "The learned potential PET-OMat, finite-difference Hessian to precondition DFT's relaxation (13 atoms): 17 s on 4 vCPUs (AMD EPYC).", "VASP, SCAN relaxation (13 atoms, 25 k-points, 3 steps): 4.4 min on 16 vCPUs (AMD EPYC).", "VASP, SCAN single point with band energies (13 atoms, 4×4×4 k-mesh, bands at 117 k-points): 7.5 min on 16 vCPUs (Intel Xeon).", "Together these used 4.0 vCPU-hours."]}}